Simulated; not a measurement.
{"formula": "Ba2IrGaN", "space_group": "P4/mmm", "property": "orbital make-up of the electronic states", "method": {"name": "r²SCAN+rVV10, with Löwdin's projections of the states", "program": "our DFT code", "known_error": "In our tests on 61 crystals, our DFT code and VASP agreed within 0.05 eV on a centre and 1 point on a share nine times in ten, but another choice of orbitals often changes a share by 10 to 60% of itself, and typically moves a centre by 0.1 eV, or by 0.3 for an early metal's d and 0.7 for a metal's p."}, "notes": ["Our DFT code projects the states on free atoms' orbitals, made orthogonal by Löwdin's method, and our own script averages over energy, so counts and shares are approximate.", "A shell's centre is the mean energy of the middle 80% of its filled states, over all its element's atoms, and its marks are the means around their 10% and 90% points. Its count includes its share of the bonds, so a formally empty shell has one too.", "What a shell has below the lowest energy that is counted, as in the 2s bands of N, O and F, is left out, so its count can be short.", "Energies are from the Fermi level, and states are counted down to −12 eV, or −17 for Ba 5p and Ga 4s. A shell may have gaps between its marks, so its centre is a mean and needn't be a level. Weight in a distant band can pull a mark far out, and the centre too.", "Densities of states are of both spins, and are converged to about 5%, except beside narrow peaks and in dips. Those at the Fermi level are averaged over about 0.1 eV, so beside a steep edge they take in its tail.", "The rest of the states lies in shells that aren't named, such as most elements' outer s, or in no orbital, as between the atoms. Most metals' empty p shells aren't projected on, so their neighbours' counts and shares take in part of that weight.", "The empty d shell of Ba is projected on for the shares, and not for the counts.", "The d shell of Ba is wide enough to take in part of the neighbours' states, so its weight at the Fermi level can be too high.", "These states are calculated without spin–orbit coupling, which would split Ba 5p and Ir 5d."], "caution": "The crystal's structure or ground state is in some doubt; see the notes after the results.", "values": {"filled_shells": {"Ba 5p": {"electrons_per_atom": 5.9, "centre_eV": -13.54, "lower_mark_eV": -14.1, "upper_mark_eV": -12.9}, "Ir 5d": {"electrons_per_atom": 7.7, "centre_eV": -2.75, "lower_mark_eV": -5.8, "upper_mark_eV": -1.4}, "Ga 4s": {"electrons_per_atom": 1.7, "centre_eV": -5.66, "lower_mark_eV": -6.5, "upper_mark_eV": -4.4}, "Ga 4p": {"electrons_per_atom": 2.4, "centre_eV": -0.99, "lower_mark_eV": -2.6, "upper_mark_eV": -0.2}, "N 2p": {"electrons_per_atom": 4.2, "centre_eV": -4.77, "lower_mark_eV": -7.4, "upper_mark_eV": -2.0}}, "states_at_the_fermi_level_per_eV_per_atom": 0.46, "mean_states_per_eV_per_atom_in_ranges_from_the_fermi_level": {"−1.5 to 0 eV": 0.5, "−0.3 to 0 eV": 0.47, "0 to 0.3 eV": 0.48, "0 to 1.5 eV": 0.56}, "shares_at_the_fermi_level_percent": {"Ga 4p": 35, "Ba 5d": 27, "Ir 5d": 19, "N 2p": 8, "Ga 4s": 2, "the rest": 9}, "states_at_the_fermi_level_per_eV_per_atom_of_its_element": {"Ba 5d": 0.31, "Ir 5d": 0.44, "Ga 4s": 0.051, "Ga 4p": 0.79, "N 2p": 0.19}}, "structure": {"cell": {"a": 5.833, "c": 3.742}, "sites": [["Ba", "2e", 0, 0.5, 0.5], ["Ir", "1a", 0, 0, 0], ["Ga", "1c", 0.5, 0.5, 0], ["N", "1b", 0, 0, 0.5]], "relaxed_in": "r²SCAN+rVV10", "starting_structure": "a calculated one from the Alexandria database"}, "ground_state": {"method": "r²SCAN+rVV10", "program": "our DFT code", "energy_above_hull_meV_per_atom": 122, "magnetic_order": "antiferromagnetic"}, "notes_on_the_results": {"notes": ["Within 1.5 eV of the Fermi level the density of states, per eV and atom and averaged over about 0.1 eV, is highest (0.69) at +1.25 eV. Within 1.5 eV of the Fermi level it is lowest (0.26) at the lower end of that range.", "The remaining notes are on the crystal's structure and ground state.", "Only some starts reach its moments, and DFT often gives such a metal moments that the real one lacks, so this one's may not be real."]}, "run_times": {"this_property": ["Our DFT code, r²SCAN+rVV10 single point with density of states, 4 runs (10 atoms, 180 k-points, 1,188-point k-mesh for the density of states, spin-polarised): 66 s to 2.7 min each on 16 vCPUs (Intel Xeon), summing to 7.0 min.", "Of these, the runs added for the analysis of the shells (methods run: r²SCAN+rVV10) used 66 vCPU-minutes.", "Of these, the runs added for the analysis of the Fermi level (methods run: r²SCAN+rVV10) used 46 vCPU-minutes.", "A calculation may also rest on runs that weren't added for it."]}}